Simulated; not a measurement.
{"formula": "TlAcF4", "space_group": "I4_1/amd", "property": "electric field gradients and quadrupole couplings", "method": {"name": "r²SCAN", "program": "dft", "known_error": "In our tests on 74 crystals, 83 quadrupole couplings of various elements lay typically 10% from the measured ones, and within 25% four times in five, though small ones can be far off."}, "notes": ["The gradients are for atoms at rest. Vzz is the tensor's principal value of largest size.", "Spin–orbit coupling is left out, which can move the gradients at and beside Tl. In our tests it moved some heavy elements' by next to nothing, and Bi's in Bi₂Se₃ by over half.", "We haven't compared a gradient at Tl and Ac with measurement, so the known error doesn't cover it.", "The remaining notes are on the crystal's structure and ground state.", "Without spin–orbit coupling, the gap in r²SCAN of a halide of Tl or Pb is typically about 10% too narrow.", "With spin–orbit coupling a gap in r²SCAN is usually too narrow, so it needn't be nearer the real one than the gap without."], "values": {"sites": {"Tl": {"Vzz_1e21_V_per_m2": 3.49, "asymmetry": 0.0}, "Ac": {"Vzz_1e21_V_per_m2": -2.48, "asymmetry": 0.0, "Vzz_axis": "along c"}, "F": {"Vzz_1e21_V_per_m2": 1.35, "asymmetry": 0.28}}}, "structure": {"origin_choice": 2, "cell": {"a": 6.283, "c": 11.866}, "sites": [["Tl", "4a", 0, 0.75, 0.125], ["Ac", "4b", 0, 0.25, 0.375], ["F", "16f", 0.2896, 0, 0]], "relaxed_in": "r²SCAN", "starting_structure": "a calculated one from the Open Quantum Materials Database"}, "ground_state": {"method": "r²SCAN", "program": "dft", "energy_above_hull_meV_per_atom": 61, "magnetic_order": "none"}, "run_times": {"this_property": ["r²SCAN single point with electric field gradients (12 atoms, 200 k-points): 20 s on 4 vCPUs (Intel Xeon)."]}}